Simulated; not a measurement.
{"formula": "Rb3SrIn3I8", "space_group": "R-3m", "property": "Bader charges", "method": {"name": "r²SCAN+rVV10, with Bader's analysis of the density", "program": "our DFT code", "known_error": "In our tests on over 100 crystals, our DFT code's and VASP's mean charges of an element differed by 0.01 e in the median, and by about 0.3 e at most, in perchlorates, where our DFT code's match a calculation with all the electrons."}, "notes": ["A Bader charge is not an oxidation state: in a salt it's usually smaller, and in an alloy it also counts how the atoms share the space.", "Our own script averages the atoms' charges, and gives any maximum of the density on a bond between two like atoms of a non-metal or metalloid to those atoms.", "The values leave out spin–orbit coupling.", "The remaining notes are on the crystal's structure and ground state.", "The gap of a halide in r²SCAN+rVV10 is typically 25 to 35% too narrow, by our tests."], "values": {"mean_charges_e": {"Rb": 0.82, "Sr": 1.54, "In": 0.65, "I": -0.74}, "mean_basin_volumes_Å3": {"Rb": 30.3, "Sr": 20.7, "In": 33.3, "I": 56.7}}, "structure": {"cell": {"a": 9.89, "c": 25.24}, "sites": [["Rb", "9d", 0.5, 0, 0.5], ["Sr", "3a", 0, 0, 0], ["In", "9e", 0.5, 0, 0], ["I", "6c", 0, 0, 0.2543], ["I", "18h", 0.158, 0.842, 0.0743]], "relaxed_in": "r²SCAN+rVV10", "starting_structure": "a calculated one from the Alexandria database"}, "ground_state": {"method": "r²SCAN+rVV10", "program": "our DFT code", "energy_above_hull_meV_per_atom": 50, "magnetic_order": "none"}, "notes_on_the_results": {"notes": ["The basins leave out 7% of the cell, where the density is under 0.001 electrons per bohr³."]}, "run_times": {"this_property": ["Our DFT code, r²SCAN+rVV10 single point with Bader charges (15 atoms, 4×4×4 k-mesh): 44 s on 4 vCPUs (Intel Xeon)."]}}